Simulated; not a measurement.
{"formula": "C4H8Cl2NpO3", "space_group": "C2/c", "property": "electric field gradients and quadrupole couplings", "method": {"name": "r²SCAN+rVV10", "program": "dft", "known_error": "In our tests on 74 crystals, none a known magnet or with a U, 83 quadrupole couplings lay typically 10% from the measured ones, but small ones can be far off, and in four salts with nearly degenerate d orbitals Fe's Mössbauer splittings were mostly 1.6 to 3 times too large."}, "notes": ["The gradients are for atoms at rest. Vzz is the tensor's principal value of largest size. A coupling is the size of eQVzz/h, for the isotope's tabulated quadrupole moment Q (Stone, IAEA, INDC(NDS)-0833, 2021). A site's number counts its element's sites in the structure's order.", "Spin–orbit coupling is left out, which can move the gradients at and beside Np. In our tests it moved some heavy elements' by next to nothing, and Bi's in Bi₂Se₃ by over half.", "The gradients are those of the magnetic state, whose order, uneven filling of the orbitals or slight distortion can give a site a gradient or an asymmetry that the structure's symmetry forbids. Where it makes a site's atoms differ, the largest is given. An NQR line leaves out the hyperfine field of that order, which would split it.", "Our tests had no ²H. Where water or a CH₃, NH₃ or NH₄ group turns, a measured coupling is an average, and can be far smaller.", "The remaining notes are on the crystal's structure and ground state.", "A partly filled 5f shell has several states in r²SCAN, and a calculation can end in one that is up to 0.1 eV per atom above the lowest, with another gap and another ranking of the magnetic orders.", "The ground state's moments on neptunium are the spins alone, without the orbital moments that spin–orbit coupling brings. The real moments on neptunium, and their order, may be quite different, or they may vanish.", "r²SCAN puts the filled 5f levels of neptunium too high and the empty ones too low, so the real gap may be much wider than r²SCAN's.", "With spin–orbit coupling a gap in r²SCAN+rVV10 is usually too narrow, so it needn't be nearer the real one than the gap without.", "r²SCAN+rVV10 can choose the wrong magnetic order, or give one to a crystal that really has none."], "caution": "Some of these results are doubtful; see the notes after them.", "values": {"sites": {"Np": {"Vzz_1e21_V_per_m2": null}, "H1": {"Vzz_1e21_V_per_m2": 2.79, "asymmetry": 0.01, "isotope": "2H", "quadrupole_coupling_size_MHz": 0.193, "highest_NQR_line_MHz": 0.145}, "H2": {"Vzz_1e21_V_per_m2": 2.79, "asymmetry": 0.0, "isotope": "2H", "quadrupole_coupling_size_MHz": 0.193, "highest_NQR_line_MHz": 0.145}, "H3": {"Vzz_1e21_V_per_m2": 2.67, "asymmetry": 0.06, "isotope": "2H", "quadrupole_coupling_size_MHz": 0.184, "highest_NQR_line_MHz": 0.141}, "H4": {"Vzz_1e21_V_per_m2": 2.75, "asymmetry": 0.08, "isotope": "2H", "quadrupole_coupling_size_MHz": 0.19, "highest_NQR_line_MHz": 0.146}, "C1": {"Vzz_1e21_V_per_m2": 0.93, "asymmetry": 0.91}, "C2": {"Vzz_1e21_V_per_m2": 5.4, "asymmetry": 0.08}, "O1": {"Vzz_1e21_V_per_m2": -16.9, "asymmetry": 0.82, "isotope": "17O", "quadrupole_coupling_size_MHz": 10.5, "highest_NQR_line_MHz": 2.85}, "O2": {"Vzz_1e21_V_per_m2": 1.06, "asymmetry": 0.07, "isotope": "17O", "quadrupole_coupling_size_MHz": 0.655, "highest_NQR_line_MHz": 0.196}, "Cl": {"Vzz_1e21_V_per_m2": -7.24, "asymmetry": 0.58, "Vzz_axis": "at 90° to its shortest bond (to Np)", "isotope": "35Cl", "quadrupole_coupling_size_MHz": 14.3, "highest_NQR_line_MHz": 7.54}}}, "structure": {"cell": {"a": 10.532, "b": 9.938, "c": 8.681, "beta": 110.82}, "sites": [["Np", "4e", 0, 0.0586, 0.25], ["H", "8f", 0.0752, 0.4676, 0.9368], ["H", "8f", 0.1358, 0.4033, 0.786], ["H", "8f", 0.1582, 0.3712, 0.1881], ["H", "8f", 0.1972, 0.3375, 0.4016], ["C", "8f", 0.0731, 0.4812, 0.8112], ["C", "8f", 0.1217, 0.379, 0.2909], ["O", "4e", 0, 0.2946, 0.25], ["O", "8f", 0.1772, 0.0614, 0.3275], ["Cl", "8f", 0, 0.158, 0.5549]], "relaxed_in": "r²SCAN+rVV10", "starting_structure": "a measured one from the Crystallography Open Database"}, "ground_state": {"method": "r²SCAN+rVV10", "program": "dft", "energy_above_hull_meV_per_atom": 171, "magnetic_order": "antiferromagnetic", "kind_of_order_is_decided_in_this_method": false}, "notes_on_the_results": {"notes": ["In 10²¹ V/m², Vzz comes out as +90.9 (asymmetry 0.45) at Np. That isn't given as a value, since the f shell may be partly filled, and this calculation can't be relied on for which of its orbitals are filled.", "By Löwdin's projections, Cl's p orbital along the axis of Vzz holds 1.90 electrons, and the two across it 1.74 each on average. These counts move charge from anions to cations, so they compare only between sites with like neighbours, and to about 0.03 electron. In our tests an imbalance of under 0.2 electron followed the gradient poorly.", "Where the asymmetry is near 1, Vzz's sign and axis say little.", "The remaining notes are on the crystal's structure and ground state.", "Its volume ends 6% smaller than in the measured structure from which it began. The calculation leaves out thermal and zero-point expansion.", "The magnetic order is undecided, since the lowest states are too close to rank with confidence.", "The gap depends on the order: in r²SCAN+rVV10 and on the same k-points, another state, with a net moment of 1.0 μB per formula unit, has a gap that is 0.15 eV narrower."]}, "run_times": {"this_property": ["r²SCAN+rVV10 single point with electric field gradients (36 atoms, 100 k-points, spin-polarised): 69 s on 16 vCPUs (AMD EPYC).", "r²SCAN+rVV10 single point (36 atoms, 100 k-points, spin-polarised): 84 s on 16 vCPUs (AMD EPYC).", "Together these used 41 vCPU-minutes."]}}